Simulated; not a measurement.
{"formula": "V4Mo5", "space_group": "C2/m", "property": "electric field gradients and quadrupole couplings", "method": {"name": "r²SCAN", "program": "dft", "known_error": "In our tests on 74 crystals, 83 quadrupole couplings of various elements lay typically 10% from the measured ones, and within 25% four times in five, though small ones can be far off."}, "notes": ["The gradients are for atoms at rest. Vzz is the tensor's principal value of largest size. A coupling is the size of eQVzz/h, for the isotope's tabulated quadrupole moment Q (Stone, IAEA, INDC(NDS)-0833, 2021). A site's number counts its element's sites in the structure's order."], "caution": "Some of these results are doubtful; see the notes after them.", "values": {"sites": {"V1": {"Vzz_1e21_V_per_m2": -0.32, "asymmetry": 0.86, "Vzz_axis": "along b", "isotope": "51V", "quadrupole_coupling_size_MHz": 0.398, "highest_NQR_line_MHz": 0.078}, "V2": {"Vzz_1e21_V_per_m2": 0.54, "asymmetry": 0.26, "Vzz_axis": "along its bonds to Mo and V", "isotope": "51V", "quadrupole_coupling_size_MHz": 0.681, "highest_NQR_line_MHz": 0.145}, "Mo1": {"Vzz_1e21_V_per_m2": -0.76, "asymmetry": 0.54, "isotope": "95Mo", "quadrupole_coupling_size_MHz": 0.406, "highest_NQR_line_MHz": 0.116}, "Mo2": {"Vzz_1e21_V_per_m2": -0.96, "asymmetry": 0.19, "isotope": "95Mo", "quadrupole_coupling_size_MHz": 0.51, "highest_NQR_line_MHz": 0.152}, "Mo3": {"Vzz_1e21_V_per_m2": -0.7, "asymmetry": 0.73, "isotope": "95Mo", "quadrupole_coupling_size_MHz": 0.371, "highest_NQR_line_MHz": 0.103}}}, "structure": {"cell": {"a": 9.31, "b": 4.312, "c": 8.012, "beta": 125.81}, "sites": [["V", "4i", 0.3315, 0, 0.3356], ["V", "4i", 0.4416, 0, 0.7764], ["Mo", "2a", 0, 0, 0], ["Mo", "4i", 0.1106, 0, 0.4449], ["Mo", "4i", 0.2215, 0, 0.8893]], "relaxed_in": "r²SCAN", "starting_structure": "a calculated one from the Open Quantum Materials Database"}, "ground_state": {"method": "r²SCAN", "program": "dft", "energy_above_hull_meV_per_atom": 0, "magnetic_order": "none"}, "notes_on_the_results": {"notes": ["At V1, a coarser mesh of k-points changes the gradient by 10%.", "At V2, a coarser mesh of k-points changes the gradient by 6%.", "By Löwdin's projections, V1's d orbitals hold 3.90 electrons, and dxy + dx²−y² − (dxz + dyz)/2 − dz² is −0.01, with z along the axis of Vzz; V2's d orbitals hold 3.89 electrons, and dxy + dx²−y² − (dxz + dyz)/2 − dz² is +0.04, with z along the axis of Vzz. These counts move charge from anions to cations, so they compare only between sites with like neighbours, and to about 0.03 electron. A positive imbalance makes Vzz more positive, but uneven p orbitals, which aren't counted, often outweigh it.", "At Mo1, Mo2 and Mo3, a coarser mesh of k-points may change the gradient by up to a quarter, or by 0.04 × 10²¹ V/m² where it is small.", "Where the asymmetry is near 1, Vzz's sign and axis say little."]}, "run_times": {"this_property": ["r²SCAN single point with electric field gradients, 2 runs (9 atoms): 18 s (1,536 k-points) and 36 s (3,200 k-points) on 16 vCPUs (AMD EPYC).", "r²SCAN single point (9 atoms, 768 k-points): 15 s on 16 vCPUs (AMD EPYC).", "Together these used 18 vCPU-minutes."]}}